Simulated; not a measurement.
{"formula": "K3HoSi2O7", "space_group": "P6_3/mcm", "property": "relaxed structure and formation energy", "method": {"name": "r²SCAN", "program": "our DFT code", "known_error": "On compounds of trivalent lanthanides with 4f in the core in our tests, it missed measured volumes by 1.5% and five formation enthalpies by 0.1 eV per atom on average. Its competing phases and elements may have used any of our builds. Put on one zero, their energies agreed within 0.13 meV per atom in nine of ten, but about one magnetic run in fifty ended in another state."}, "notes": ["A learned potential took the relaxation's first steps, and DFT finished it. No distortion of lower symmetry was looked for, except any that an order of spins or orbitals brings, so the crystal may be unstable against one.", "The hull is built from a list of measured and predicted phases of these elements, in the same method. Most of those were relaxed by a learned potential and then loosely by DFT, which in a few left the potential's cell as it was.", "A label such as K1 counts that element's sites, in the structure's order.", "The formation energy is relative to bcc K, hcp Ho (taken without spin, though weak 5d moments would lower that metal by about 20 meV per atom in r²SCAN with 4f frozen), diamond Si and O₂ molecules.", "Ho is calculated as trivalent, with its 4f electrons held in the core, so their moment and levels are left out. Its PAW file is pslibrary's, regenerated with an added f projector that was set by agreement with VASP.", "Holding 4f in the core leaves false steps in formation energy from one lanthanide to the next. In our tests against measurement, and relative to La₂O₃, the sesquioxides in plain r²SCAN are bound too weakly by 0.4 eV for each Pr, 0.25 for Nd and 0.1 for Sm, and too strongly by up to 0.1 for Tb to Er and 0.2 for Tm. Gd's and Lu's, with 4f in the valence, are 0.15 and 0.2 too weak on that scale. The steps are smaller in alloys. The energy above the hull mostly cancels these steps. A frozen 4f shell overstates the lanthanides' contraction. In our r²SCAN tests against measured cells, insulators' volumes were typically 2% too large with Pr or Nd and 1 to 2% too small with Dy to Tm, against 0.5% too large with Y, La or Lu.", "The gap in r²SCAN is usually too narrow, but the 4f levels that are left out, above all Pr's and Tb's, can really lie inside a wide gap, and make the real one narrower still."], "caution": "Some of these results are doubtful; see the notes after them.", "values": {"formation_energy_eV_per_atom": -2.959, "energy_above_hull_meV_per_atom": 0, "band_gap_eV": 4.31, "gap_is_direct": true, "least_direct_gap_eV": 4.31, "density_g_per_cm3": 3.75, "volume_Å3_per_atom": 15.35, "magnetic_order_without_4f_moments": "none", "dimensions_of_bonding": 3, "is_polar": false, "nearest_neighbours_Å": {"Si–O": 1.62, "Ho–O": 2.23, "K–O": 2.74}, "neighbours": {"K1": "6 O at 2.74 Å", "K2": "9 O (6 at 2.90 and 3 at 2.98 Å)", "K3": "9 O (8 at 2.74 to 3.00 and 1 at 3.42 Å) and 4 Si (1 at 3.29, 1 at 3.34 and 2 at 3.40 Å) [1 more O at 3.74 Å]", "Ho1": "6 O at 2.27 Å [HoO₆ trigonal prism]", "Ho2": "6 O at 2.23 Å [HoO₆ octahedron, angles 88 to 95°]", "Si": "4 O (3 at 1.62 and 1 at 1.67 Å) [SiO₄ tetrahedron]", "O1": "2 Si at 1.67 Å (134° apart) and 4 K (2 at 2.98 and 2 at 3.42 Å)", "O2": "1 Si at 1.62 Å, 1 Ho at 2.27 Å and 3 K (1 at 2.74 and 2 at 2.94 Å)", "O3": "1 Si at 1.62 Å, 1 Ho at 2.23 Å and 4 K at 2.74 to 3.00 Å"}, "shortest_distances_of_other_pairs_Å": {"Si–Si": 3.07, "K–K": 3.51, "K–Ho": 3.53, "Ho–Si": 3.69}, "lowest_mixture_of_other_formulas": [{"formula": "K2SiO3", "space_group": "Cmce", "share_of_atoms": 0.692, "formation_energy_eV_per_atom": -2.538, "structure_is_by_analogy": true}, {"formula": "Ho2SiO5", "space_group": "C2/c", "share_of_atoms": 0.308, "formation_energy_eV_per_atom": -3.698, "structure_is_by_analogy": true}], "energy_above_that_mixture_meV_per_atom": -64}, "measured": ["Measured at an unlisted temperature: a = 9.840 Å and c = 14.321 Å (Vidican et al., Journal of Solid State Chemistry 170, 203, 2003; COD 1536014). The relaxed volume is 0.3% smaller. In the measured cell, the relaxed fractional coordinates put every atom within 0.02 Å of its measured place.", "Measured: volume 15.40 Å³/atom (diffraction)."], "structure": {"cell": {"a": 9.828, "c": 14.315}, "sites": [["K", "2b", 0, 0, 0], ["K", "4c", "1/3", "2/3", 0.25], ["K", "12k", 0.3319, 0, 0.0905], ["Ho", "2a", 0, 0, 0.25], ["Ho", "4d", "1/3", "2/3", 0], ["Si", "12k", 0.3419, 0, 0.6428], ["O", "6g", 0.5914, 0, 0.25], ["O", "12k", 0.1771, 0, 0.648], ["O", "24l", 0.1558, 0.4777, 0.5914]], "relaxed_in": "r²SCAN", "before_relaxation": {"source": "a measured one from the Crystallography Open Database", "space_group": "P6_3/mcm", "cell": {"a": 9.84, "c": 14.321}, "sites": [["K", "2b", 0, 0, 0], ["K", "4c", "1/3", "2/3", 0.25], ["K", "12k", 0.3315, 0, 0.0919], ["Ho", "2a", 0, 0, 0.25], ["Ho", "4d", "1/3", "2/3", 0], ["Si", "12k", 0.3427, 0, 0.6429], ["O", "6g", 0.5929, 0, 0.25], ["O", "12k", 0.1774, 0, 0.6473], ["O", "24l", 0.1552, 0.4766, 0.592]]}}, "notes_on_the_results": {"notes": ["Through its 6 O, each Ho shares corners with 6 Si. Through its 4 O, Si shares corners with 3 Ho and 1 Si (Si–O–Si 134°). That count leaves out K.", "The K₂SiO₃ in the mixture lies 5 meV per atom below a measured form, which is in space group P2_1/c (COD 1530995).", "Another structure of this formula, one built by analogy with a form of K₃LuSi₂O₇, in space group P6_3/mmc, lies 4 meV per atom above the crystal, which counts as a tie, and has nearly the same volume.", "The relaxed crystal is itself among the listed phases, one from the Materials Project, and the Materials Project or the COD lists a sample in its space group.", "No moments survive from a start with parallel spins.", "The band gap is direct, at Γ."]}, "run_times": {"relaxation_and_ground_state": ["The learned potential PET-OMat, first guess at the structure, which DFT may not use (78 atoms): 14 s on 4 vCPUs (AMD EPYC).", "Our DFT code, r²SCAN single point, 2 runs (78 atoms): 22 s (48 k-points) and 38 s (18 k-points, spin-polarised) on 16 vCPUs (AMD EPYC).", "Our DFT code, r²SCAN relaxation (78 atoms, 18 k-points, 5 steps): 28 s on 16 vCPUs (AMD EPYC).", "Our DFT code, r²SCAN single point with band energies, 2 runs (78 atoms, 18 k-points): 15 s (bands at 3 k-points) and 36 s (bands at 34 k-points) on 16 vCPUs (AMD EPYC).", "Together these used 38 vCPU-minutes."]}}